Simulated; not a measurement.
{"formula": "Tl2Cu2GeTe4", "space_group": "Fmm2", "property": "plasma frequency and Fermi velocity", "method": {"name": "r²SCAN+rVV10", "program": "The DFT code and BoltzTraP2 26.3.1", "known_error": "In our tests on 28 metals, its plasma frequencies missed the measured ones by 13% in the median and were mostly too high, most of all in the magnets Fe and FeSn, at 1.7 and 2.6 times the measured."}, "notes": ["The remaining notes are on the crystal's structure and ground state.", "r²SCAN+rVV10 puts Cu's and Ag's filled d levels too high, so such a compound's gap is typically 0.6 to 1.1 eV too narrow, and can close."], "caution": "Some of these results are doubtful; see the notes after them.", "structure": {"cell": {"a": 11.61, "b": 12.037, "c": 7.017}, "sites": [["Tl", "8b", 0.25, 0.25, 0], ["Cu", "8d", 0.1137, 0, 0.0851], ["Ge", "4a", 0, 0, 0.5024], ["Te", "8c", 0, 0.1654, 0.2553], ["Te", "8d", 0.1762, 0, 0.7357]], "relaxed_in": "r²SCAN+rVV10", "starting_structure": "a calculated one, made by putting other elements into a structure from the Materials Project or the Crystallography Open Database and relaxing it with the learned potential PET-OMat"}, "values": {"plasma_frequency_eV": null, "rms_fermi_velocity_1e5_m_per_s": null, "resistivity_times_mean_free_path_1e-16_ohm_m2": null}, "ground_state": {"method": "r²SCAN+rVV10", "program": "dft", "energy_above_hull_meV_per_atom": 21, "magnetic_order": "none"}, "notes_on_the_results": {"notes": ["BoltzTraP2 interpolated the bands from 1000 irreducible k-points. The sums over the Fermi surface are at 300 K, without spin–orbit coupling. The plasma frequency is Drude's, unscreened. All electrons are taken to have one mean free path λ, which isn't calculated. Correlations that make electrons heavier are left out. The figures below failed a check, so they are only a guide, and aren't given as values.", "The plasma frequency is 0.31 eV along a, 0.22 along c and 0.21 along b, with a root mean square of 0.25. The root-mean-square velocity is 2.52 × 10⁵ m/s. On their own k-mesh, these sums have 0.010 states per eV and atom at the Fermi level.", "The resistivity times λ is 1300 × 10⁻¹⁶ Ω m² along a, 3100 along c and 3900 along b, with a harmonic mean of 2200. A product of over 999 isn't given as a value, since it is only rough, and the k-mesh's noise can make it far too low.", "With under 0.02 states per eV and atom at the Fermi level the sums are unsure, since the k-meshes may miss or misjudge such small pockets of carriers. The valence and conduction bands overlap by next to nothing, if at all, so the number of carriers depends strongly on the temperature."]}, "run_times": {"this_property": ["r²SCAN+rVV10 single point with band energies, 7 runs (9 atoms, 105 k-points): from 13 s (bands at 64 k-points) to 76 s (bands at 1,000 k-points) on 16 vCPUs (Intel Xeon), summing to 4.9 min.", "BoltzTraP2, band interpolation and Boltzmann transport, 4 runs (9 atoms, 3 bands): from 2 s (381 irreducible k-points) to 6 s (1,000 irreducible k-points) on 4 vCPUs (AMD EPYC), summing to 14 s.", "Together these used 79 vCPU-minutes."]}}